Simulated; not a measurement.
{"formula": "Ru2RhAl3", "space_group": "P4/mmm", "property": "Mössbauer parameters", "of": {"nucleus": "99Ru"}, "method": {"name": "r²SCAN", "program": "dft", "known_error": "In our tests its isomer shifts missed 11 measured ones by 0.06 mm/s on average, of a range of 1.9."}, "notes": ["The parameters are for atoms at rest. Velocities are for the γ ray of 89.4 keV. The coupling is eQVzz, for the excited level's tabulated quadrupole moment Q of +231 mb (Stone, IAEA, INDC(NDS)-0833, 2021).", "The isomer shift is against Ru metal, from the density at the nucleus by a straight line that is fitted to the measured shifts of 11 sites. Four of those are complex ions, which we calculated in salts of our own choice. We haven't compared this nucleus's calculated couplings with measured ones."], "caution": "The crystal's structure or ground state is in some doubt; see the notes after the results.", "structure": {"cell": {"a": 2.977, "c": 8.959}, "sites": [["Ru", "2g", 0, 0, 0.333], ["Rh", "1a", 0, 0, 0], ["Al", "1d", 0.5, 0.5, 0.5], ["Al", "2h", 0.5, 0.5, 0.1709]], "relaxed_in": "r²SCAN", "starting_structure": "a calculated one from the Open Quantum Materials Database"}, "values": {"sites": {"Ru": {"isomer_shift_mm_per_s": -0.4, "quadrupole_coupling_mm_per_s": 0.08, "Vzz_1e21_V_per_m2": 1.03, "asymmetry": 0, "Vzz_axis": "along c"}}}, "ground_state": {"method": "r²SCAN", "program": "dft", "energy_above_hull_meV_per_atom": 13, "magnetic_order": "none"}, "notes_on_the_results": {"notes": ["By Löwdin's projections, Ru's d orbitals hold 7.63 electrons, and dxy + dx²−y² − (dxz + dyz)/2 − dz² is −0.03, with z along the axis of Vzz. These counts move charge from anions to cations, so they compare only between sites with like neighbours, and to about 0.03 electron. A positive imbalance makes Vzz more positive, but uneven p orbitals, which aren't counted, often outweigh it.", "The remaining notes are on the crystal's structure and ground state.", "Another structure of this formula, one built by analogy with a form of LiRu₂Al₃, in space group Cmmm, lies 6 meV per atom below the crystal."]}, "run_times": {"this_property": ["r²SCAN single point with electric field gradients (6 atoms, 4,800 k-points): 9 s on 16 vCPUs (AMD EPYC).", "r²SCAN single point with electric field gradients (6 atoms, 2,250 k-points): 17 s on 4 vCPUs (AMD EPYC).", "r²SCAN single point (6 atoms, 1,152 k-points): 12 s on 4 vCPUs (AMD EPYC).", "Together these used 4.3 vCPU-minutes."]}}